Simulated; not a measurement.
{"formula": "TaNb2Ir", "space_group": "P4_2/mmc", "property": "surface energy and work function", "of": {"face": "(1 0 0)", "terminations": ["Nb, with Ta2Ir at 1.28 Å beneath it as cut", "Nb2Ir, with Nb at 1.29 Å beneath it as cut"]}, "method": {"name": "r²SCAN on a slab", "program": "dft", "known_error": "In our r²SCAN tests, work functions were 0.2 eV too low on average and up to 0.7 (37 faces of 16 crystals), and five elements' mean surface energies within 21% of measurement; compounds' are untested."}, "notes": ["The surface stress is rough: in our test on one face of a metal, it went from 0.8 to 1.9 N/m with the mesh and the thickness.", "The cut breaks 18.8 Nb–Nb (2.57 to 3.17 Å), 15.1 Nb–Ir (2.87 Å), 15.1 Ta–Nb (3.14 Å) and 7.5 Ta–Ir (2.87 Å) bonds per nm², for the two new faces together.", "The slab's two sides differ, so its energy and stress are their means, and any pair of numbers is in the order of the terminations.", "The slab is bare and stoichiometric. A learned potential (PET-OMat) chose its cut and starting positions, from which r²SCAN relaxed it, with its middle held. A reconstruction may have been missed, and no other thickness was tried.", "The values leave out spin–orbit coupling."], "values": {"mean_surface_energy_J_per_m2": 2.84, "work_function_eV": [3.86, 4.41], "mean_tensile_surface_stress_averaged_over_directions_N_per_m": 3.4, "outer_atoms_move_out_from_slab_middle_A": [{"Nb": -0.11}, {"Nb": -0.11, "Ir": -0.26}]}, "structure": {"cell": {"a": 5.13, "c": 5.181}, "sites": [["Ta", "2e", 0, 0, 0.25], ["Nb", "4k", 0.2492, 0.5, 0.5], ["Ir", "2c", 0, 0.5, 0]], "relaxed_in": "r²SCAN", "starting_structure": "a calculated one from the Open Quantum Materials Database", "slab": {"atoms": 24, "thickness_A": 15.4, "surface_cell": {"a": 5.13, "b": 5.18, "gamma": 90.0}}}, "ground_state": {"method": "r²SCAN", "program": "dft", "energy_above_hull_meV_per_atom": 0, "magnetic_order": "none"}, "notes_on_the_results": {"notes": ["Another cut of this face gives 2.91 J/m², as the mean of its two sides."]}, "run_times": {"this_property": ["The learned potential PET-OMat, first guess at the structure, which DFT may not use (8 atoms): 10 s on 4 vCPUs (AMD EPYC).", "The learned potential PET-OMat, screening and relaxations of candidate slabs, 3 runs (at most 112 atoms): from 36 s (1 face) to 4.0 min (12 faces) on 16 vCPUs, summing to 5.2 min.", "r²SCAN relaxation in a fixed cell, 7 runs (cell with vacuum): from 64 s (24 atoms, 56 k-points, 6 steps) to 3.2 min (48 atoms, 24 k-points, 8 steps) on 16 vCPUs (Intel Xeon), summing to 12 min.", "r²SCAN single point, 11 runs: from 19 s (16 atoms, 832 k-points) to 4.2 min (48 atoms, 66 k-points, cell with vacuum) on 16 vCPUs, summing to 13 min.", "r²SCAN single point, 3 runs (8 atoms): from 51 s (1,573 k-points) to 2.2 min (1,584 k-points) on 4 vCPUs (Intel Xeon), summing to 4.5 min.", "Together these used 8.4 vCPU-hours.", "These runs were for 7 cuts of its faces together."]}}